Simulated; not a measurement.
{"formula": "Ni3OF5", "space_group": "Pmn2_1", "property": "magnetic ground state among collinear orders", "method": {"name": "r²SCAN+U (U = 2.4 eV on Ni)", "program": "dft", "known_error": "On oxides and halides with a U in our tests, it told rightly whether a magnet has a net moment or is an antiferromagnet in 158 of 184, missed measured ordered moments by 0.3 μB on average, and gave an order to 10 of 11 that really have none. Its competing phases and elements may have used any of our builds. Put on one zero, their energies agreed within 0.13 meV per atom in nine of ten, but about one magnetic run in fifty ended in another state."}, "notes": ["The moments are spins alone, and a site's is that within a sphere whose radius is about 0.4 of its atom's shortest bond.", "A label such as Ni1 counts that element's sites, in the structure's order.", "In our tests on five chlorides and bromides, the gap in r²SCAN with a U was up to 1.5 eV too narrow. We have tested no fluoride, whose gap may be several eV too narrow."], "caution": "Some of these results are doubtful; see the notes after them.", "values": {"magnetic_order": "antiferromagnetic", "kind_of_order_is_decided_in_this_method": true, "net_moment_μB_per_formula_unit": 0.0, "site_moments_μB": {"Ni1": [1.79, -1.79], "Ni2": [1.78, -1.78], "O": [0.79, -0.79], "F1": [0.04, -0.04], "F2": [0.04, -0.04]}, "list_of_orders": [{"order": "the ground state's order (spins opposed in none of the Ni2–Ni2 pairs at 2.98 Å, all of the Ni1–Ni2 pairs at 3.11 Å, half at 3.61 Å, all of the Ni2–Ni2 pairs at 3.65 Å, none at 3.67 Å and all of the Ni1–Ni2 pairs at 3.73 Å)", "energy_meV_per_magnetic_atom": -15.6}, {"order": "spins opposed in none of the Ni2–Ni2 pairs at 2.98 Å, half of the Ni1–Ni2 pairs at 3.11 Å, half at 3.61 Å, half of the Ni2–Ni2 pairs at 3.65 Å, half at 3.67 Å and all of the Ni1–Ni2 pairs at 3.73 Å", "energy_meV_per_magnetic_atom": -15.3}, {"order": "spins opposed in none of the Ni2–Ni2 pairs at 2.98 Å, none of the Ni1–Ni2 pairs at 3.11 Å, half at 3.61 Å, none of the Ni2–Ni2 pairs at 3.65 Å, all at 3.67 Å and all of the Ni1–Ni2 pairs at 3.73 Å", "energy_meV_per_magnetic_atom": -14.1}, {"order": "parallel spins", "energy_meV_per_magnetic_atom": 0}, {"order": "spins opposed in all of the Ni2–Ni2 pairs at 2.98 Å, half of the Ni1–Ni2 pairs at 3.11 Å, half at 3.61 Å, all of the Ni2–Ni2 pairs at 3.65 Å, all at 3.67 Å and half of the Ni1–Ni2 pairs at 3.73 Å", "energy_meV_per_magnetic_atom": 18.6}]}, "structure": {"cell": {"a": 9.191, "b": 4.644, "c": 4.648}, "sites": [["Ni", "2a", 0, 0.2329, 0], ["Ni", "4b", 0.162, 0.7521, 0.4792], ["O", "2a", 0, 0.9396, 0.2923], ["F", "2a", 0, 0.5389, 0.6892], ["F", "4b", 0.1674, 0.0483, 0.7908], ["F", "4b", 0.1692, 0.4421, 0.1808]], "relaxed_in": "r²SCAN+U (U = 2.4 eV on Ni)", "starting_structure": "a calculated one from the Alexandria database"}, "ground_state": {"method": "r²SCAN+U", "program": "dft", "energy_above_hull_meV_per_atom": 67}, "notes_on_the_results": {"notes": ["By their coarse meshes of k-points, the list's energies can be several meV off.", "Spins are parallel out to 2.98 Å, and opposed in all of the Ni1–Ni2 pairs at 3.11 Å and in none at 3.49 Å.", "This is the lowest state found from 20 collinear starts. The list's distances and energies, per Ni, are from rougher runs with fewer k-points, on the structure relaxed from parallel spins. With the full k-points, and relaxed only where that promised a gain, this state lies 15.6 meV per Ni below parallel spins. Relaxing this order promised next to no gain, so its structure is the one to which the parallel start relaxed. The list leaves out further states, from −11.9 up.", "By our own fit to the orders' energies, the couplings compete. So a non-collinear order, which this search leaves out, is likely to be lower."]}}